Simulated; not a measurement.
{"material": "amorphous Ge₁₉In₁₁Se₇₀", "nominal_atomic_percent": {"Ge": 19.0, "In": 11.0, "Se": 70.0}, "how_its_cells_were_made": "A learned potential (a NEP) cooled 6 melts of about 100 atoms (starting temperature 1200 K) at 0.7 K/ps, under 0.3 GPa, and another, PET-MAD, annealed them. VASP, in r²SCAN+rVV10 without spin, then relaxed each glass's atoms and volume at 0 K. The melts were cooled under a load, which was chosen to bring six trial glasses near their measured densities. So fast a quench leaves more disorder than a real glass has, and the composition may really crystallise or unmix.", "cell": "Number 6 of 6. One cell's values scatter about the glass's.", "atoms_in_the_cell": {"Ge": 19, "In": 12, "Se": 71}, "structure": {"method": "A learned potential's quench, last relaxed in r²SCAN+rVV10 by our DFT code.", "cubic_cell_side_angstrom": 14.423, "positions_angstrom": {"Ge": [[5.11, 2.24, 6.12], [8.32, 10.82, 10.92], [12.81, 0.29, 3.31], [8.63, 11.15, 7.16], [12.12, 7.78, 14.08], [2.64, 7.03, 1.46], [0.26, 1.44, 12.64], [0.07, 9.4, 2.55], [9.92, 5.63, 13.58], [10.76, 2.3, 7.65], [8.81, 13.99, 12.6], [4.29, 4.51, 13.88], [8.47, 7.87, 8.77], [6.43, 12.77, 0.17], [13.18, 3.0, 4.64], [11.62, 0.74, 10.7], [7.06, 5.17, 11.24], [2.41, 1.42, 0.4], [8.28, 0.21, 6.01]], "In": [[10.48, 7.65, 5.52], [14.14, 7.97, 10.45], [4.94, 11.34, 9.91], [11.54, 10.93, 4.76], [3.88, 10.58, 1.86], [1.36, 14.01, 9.93], [3.64, 13.43, 7.12], [2.32, 2.32, 4.33], [1.68, 10.71, 8.39], [8.51, 3.92, 5.73], [1.33, 8.83, 13.58], [14.11, 6.88, 7.24]], "Se": [[7.77, 12.34, 9.12], [8.62, 5.98, 4.1], [12.92, 6.92, 4.98], [13.81, 0.81, 5.39], [4.15, 10.62, 7.53], [12.34, 1.15, 12.91], [3.86, 7.37, 6.49], [6.34, 0.64, 7.39], [2.35, 8.32, 11.19], [1.03, 2.08, 10.52], [10.21, 6.62, 7.85], [7.37, 9.12, 7.06], [12.29, 5.45, 13.63], [7.85, 12.4, 5.27], [10.96, 10.88, 7.32], [12.4, 8.46, 1.91], [2.65, 5.03, 12.21], [1.03, 10.78, 0.85], [0.82, 6.47, 0.09], [2.43, 10.73, 10.99], [9.73, 7.94, 14.06], [7.48, 14.41, 1.57], [4.05, 13.84, 9.79], [3.82, 5.01, 1.75], [9.7, 9.43, 3.87], [13.89, 9.44, 8.29], [9.07, 4.2, 0.9], [9.27, 1.02, 10.82], [4.16, 12.82, 0.58], [0.71, 2.99, 14.39], [6.25, 10.02, 11.67], [1.72, 14.1, 13.33], [5.82, 3.2, 10.64], [6.49, 6.79, 9.56], [5.9, 4.44, 6.74], [10.3, 5.2, 2.62], [6.42, 10.32, 2.71], [9.79, 9.12, 10.27], [1.91, 0.41, 2.52], [7.43, 10.63, 0.66], [4.62, 2.16, 14.26], [13.15, 9.29, 12.53], [3.98, 4.57, 10.2], [12.45, 2.41, 9.25], [12.23, 13.03, 9.82], [14.02, 13.53, 1.7], [4.0, 8.53, 0.21], [9.4, 0.5, 0.32], [10.42, 0.03, 7.04], [2.2, 6.41, 7.83], [12.08, 2.41, 2.61], [8.43, 1.76, 4.27], [11.59, 3.99, 6.13], [4.62, 5.65, 5.1], [9.73, 11.81, 12.6], [6.49, 13.79, 12.45], [4.92, 2.2, 3.8], [3.07, 11.07, 4.32], [1.82, 7.98, 3.47], [8.72, 3.28, 8.24], [10.88, 13.2, 3.35], [6.28, 5.74, 13.43], [2.92, 1.82, 6.92], [9.42, 4.91, 11.38], [0.99, 13.07, 7.47], [0.68, 4.32, 4.36], [4.08, 13.14, 4.49], [13.61, 5.7, 9.54], [14.04, 12.53, 11.22], [14.11, 10.72, 4.48], [11.83, 12.33, 1.36]]}}, "density": {"method": "The volume that VASP's r²SCAN+rVV10 gave after the learned potential's quench.", "known_error": "It was about 4% under the measured density in 32 chalcogenide glasses and films.", "g_per_cm3": 4.63}, "thermal_conductivity": {"method": "Calculated by the harmonic theory of Allen and Feldman, in r²SCAN+rVV10 without spin, by our plane-wave PAW DFT code. That relaxed the cell's atoms again at its volume, to 0.003 eV/Å, and found its force constants by perturbation theory, at 300 eV and Γ. They were interpolated to 4×4×4 wavevectors. The long-ranged forces of the Born charges are left out in this cell, where the filled and empty levels at that k-point, which may be a defect's, lie within 0.5 eV, and the levels there are smeared by 0.05 eV. A mode's diffusivity sums its couplings to the others by the heat flux, and we gave that sum's delta function a Gaussian's standard deviation of 0.38 meV, which is four spacings of the lower half of the modes. The modes have Bose–Einstein statistics, and the structure is frozen at every temperature. Anharmonicity, the long free paths of sound waves, any electrons' heat and a film's interfaces are left out.", "known_error": "It usually reads low, and it failed its check on changes. For about 35 chalcogenide glasses and films at room temperature, it gave a median of about 0.75 of the measured value, and 0.6 to 1.15 for eight in ten. Most bulk selenides read about 0.7, as did Ge₂Sb₂Te₅, the best-measured film, while one laboratory's films and two Te-rich glasses mostly read high. It followed the changes among bulk Ge–Ga–Se glasses, but among like tellurides it did worse than assuming none. Other temperatures are unchecked, and many such glasses soften or crystallise below 600 K.", "at_300_k_w_per_m_k": 0.152, "along_x_y_and_z_at_300_k_w_per_m_k": [0.166, 0.148, 0.142], "by_temperature_w_per_m_k": {"100 K": 0.139, "150 K": 0.146, "200 K": 0.15, "250 K": 0.151, "300 K": 0.152, "400 K": 0.153, "500 K": 0.154, "600 K": 0.154}}, "run_times": ["r²SCAN+rVV10 relaxation, perturbation theory and Allen–Feldman sums in our DFT code (102 atoms): 1,176 s on 16 vCPUs (AMD EPYC)."]}